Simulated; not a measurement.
{"formula": "CaNi2Al8", "space_group": "Pbam", "property": "plasma frequency and Fermi velocity", "method": {"name": "r²SCAN", "program": "The DFT code and BoltzTraP2 26.3.1", "known_error": "In our tests on 28 metals, its plasma frequencies missed the measured ones by 13% in the median and were mostly too high, most of all in the magnets Fe and FeSn, at 1.7 and 2.6 times the measured."}, "notes": ["BoltzTraP2 interpolated the bands from 2576 irreducible k-points. The sums over the Fermi surface are at 300 K, without spin–orbit coupling. The plasma frequency is Drude's, unscreened. All electrons are taken to have one mean free path λ, which isn't calculated. Correlations that make electrons heavier are left out."], "structure": {"cell": {"a": 12.485, "b": 14.393, "c": 3.947}, "sites": [["Ca", "4g", 0.1593, 0.1824, 0], ["Ni", "4g", 0.0354, 0.5939, 0], ["Ni", "4g", 0.1542, 0.9038, 0], ["Al", "2a", 0, 0, 0], ["Al", "2d", 0, 0.5, 0.5], ["Al", "4g", 0.0982, 0.7464, 0], ["Al", "4g", 0.1589, 0.4552, 0], ["Al", "4h", 0.0252, 0.8678, 0.5], ["Al", "4h", 0.0473, 0.3205, 0.5], ["Al", "4h", 0.1614, 0.6195, 0.5], ["Al", "4h", 0.1667, 0.0106, 0.5], ["Al", "4h", 0.2378, 0.8273, 0.5]], "relaxed_in": "r²SCAN", "starting_structure": "a calculated one from the Materials Project"}, "values": {"plasma_frequency_eV": 3.29, "rms_fermi_velocity_1e5_m_per_s": 4.72, "resistivity_times_mean_free_path_1e-16_ohm_m2": 23.0, "lowest_plasma_frequency_eV": 2.5, "highest_plasma_frequency_eV": 4.1, "resistivity_times_mean_free_path_along_best_axis_1e-16_ohm_m2": 15.6, "resistivity_times_mean_free_path_along_worst_axis_1e-16_ohm_m2": 35.7}, "ground_state": {"method": "r²SCAN", "program": "dft", "energy_above_hull_meV_per_atom": 0, "magnetic_order": "none"}, "notes_on_the_results": {"notes": ["The plasma frequency is 4.10 eV along c, 3.05 along b and 2.50 along a, with a root mean square of 3.29.", "The resistivity times λ is 15.6 × 10⁻¹⁶ Ω m² along c, 26.0 along b and 35.7 along a, with a harmonic mean of 23.0."]}, "run_times": {"this_property": ["r²SCAN single point with band energies, 17 runs (44 atoms, 64 k-points): from 35 s (bands at 30 k-points) to 1.8 min (bands at 396 k-points) on 16 vCPUs (AMD EPYC), summing to 24 min.", "BoltzTraP2, band interpolation and Boltzmann transport, 6 runs (44 atoms): from 3 s (18 bands, 30 irreducible k-points) to 50 s (19 bands, 2,576 irreducible k-points) on 4 vCPUs (Intel Xeon), summing to 74 s.", "Together these used 6.4 vCPU-hours."]}}